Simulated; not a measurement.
{"formula": "MnRhAl2", "space_group": "P4/mmm", "property": "magnetic ground state among collinear orders", "method": {"name": "r²SCAN", "program": "dft", "known_error": "On metals of V to Ni other than oxides and halides in our tests, it told rightly whether a magnet has a net moment or is an antiferromagnet in 82 of 96, made strong magnets' net moments 14% too large on average, and gave moments to 13 of 22 that have no magnetic order. Its competing phases and elements may have used any of our builds. Put on one zero, their energies agreed within 0.13 meV per atom in nine of ten, but about one magnetic run in fifty ended in another state."}, "notes": ["The moments are spins alone, and a site's is that within a sphere whose radius is about 0.4 of its atom's shortest bond.", "Moments that are too large can reverse the polarisation's sign, as they do in iron.", "In our tests r²SCAN made most magnetic metals' net moments too large, a few by over half. A weak moment can be several times too large, and even a large one may not be real."], "caution": "Some of these results are doubtful; see the notes after them.", "structure": {"cell": {"a": 2.895, "c": 6.402}, "sites": [["Mn", "1a", 0, 0, 0], ["Rh", "1b", 0, 0, 0.5], ["Al", "2h", 0.5, 0.5, 0.2592]], "relaxed_in": "r²SCAN", "starting_structure": "a calculated one, made by putting other elements into a structure from the Materials Project or the Crystallography Open Database and relaxing it with the learned potential PET-OMat"}, "values": {"magnetic_order": "ferromagnetic", "kind_of_order_is_decided_in_this_method": true, "net_moment_μB_per_formula_unit": 2.58, "magnetisation_T": 0.56, "site_moments_μB": {"Mn": 2.89, "Rh": -0.12, "Al": -0.06}, "spin_polarisation_at_fermi_level_percent": -14, "list_of_orders": [{"order": "parallel spins", "energy_meV_per_magnetic_atom": 0}, {"order": "spins opposed in none of the Mn–Mn pairs at 2.90 Å, none at 4.10 Å and half at 6.40 Å", "energy_meV_per_magnetic_atom": 9.2}, {"order": "spins opposed in none of the Mn–Mn pairs at 2.90 Å, none at 4.10 Å and all at 6.40 Å", "energy_meV_per_magnetic_atom": 25}, {"order": "spins opposed in half of the Mn–Mn pairs at 2.90 Å, half at 4.10 Å and all at 6.40 Å", "energy_meV_per_magnetic_atom": 125}, {"order": "spins opposed in all of the Mn–Mn pairs at 2.90 Å, none at 4.10 Å and none at 6.40 Å", "energy_meV_per_magnetic_atom": 154}]}, "ground_state": {"method": "r²SCAN", "program": "dft", "energy_above_hull_meV_per_atom": 35}, "notes_on_the_results": {"notes": ["By their coarse meshes of k-points, the list's energies can be several meV off.", "The polarisation is averaged over about 0.1 eV, and is negative since it favours the minority spin.", "This is the lowest state found from nine collinear starts. The list's distances and energies, per Mn, are from rougher runs with fewer k-points, on the structure relaxed from parallel spins. With the two compared states relaxed and with the full k-points, the best other state of short period (spins opposed in none of the pairs at 2.90 Å, none at 4.10 Å and all at 6.40 Å) lies 25 meV per Mn higher. An order that turns over less often, as with two layers up and two down, or unevenly, as with one spin in four, lies closer to parallel spins, at +13.0 meV per Mn with the full k-points, but isn't counted as the best other state. The list leaves out further states, from +170 up."]}}